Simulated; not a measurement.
{"formula": "Sb2O3", "space_group": "Fd-3m", "property": "relaxed structure and ground state", "method": {"name": "LDA", "program": "dft", "in_general": "The crystal is relaxed with density functional theory in a plane-wave PAW code, using LDA, the local density approximation, with spin. DFT starts from a learned potential's guess (PET-MAD or PET-OMat) where that lies near the starting structure, and from the starting structure too where the guess goes far. A few collinear magnetic orders are tried wherever a moment survives, and the relaxation keeps the starting symmetry unless such an order lowers it. All this is at 0 K, for perfectly ordered crystals, without zero-point energy, spin–orbit coupling, a Hubbard U or long-range dispersion forces.", "caveats": ["Its PAW files were made for PBE, and in tests two programs' LDA formation energies typically differed by 0.01 eV per atom, and by 0.02 in oxides."]}, "values": {"volume_Å3_per_atom": 15.92, "density_g_per_cm3": 6.08, "formation_energy_eV_per_atom": -1.533, "band_gap_eV": 2.76, "least_direct_gap_eV": 3.04, "magnetic_order": "none"}, "structure": {"origin_choice": 2, "cell": {"a": 10.839}, "sites": [["Sb", "32e", 0.244, 0.244, 0.244], ["O", "48f", 0.3176, 0.125, 0.125]], "relaxed_in": "LDA", "starting_structure": "a measured one from the Crystallography Open Database", "before_relaxation": {"space_group": "Fd-3m", "origin_choice": 2, "cell": {"a": 11.152}, "sites": [["Sb", "32e", 0.2397, 0.2397, 0.2397], ["O", "48f", 0.3113, 0.125, 0.125]]}}, "measured": ["Measured at an unlisted temperature: a = 11.152 Å (Svensson, Acta Crystallographica B, 1975; COD 9007609). The relaxed volume is 8.2% smaller. In the measured cell, the relaxed fractional coordinates put every atom within 0.09 Å of its measured place."], "notes_on_the_results": {"notes": ["Relaxed Sb₂O₃: space group Fd-3m, 20 atoms in the primitive cell, 15.92 Å³ per atom, 6.08 g/cm³", "Neighbours: Sb has 6 O (3 at 1.99 and 3 at 2.77 Å) [SbO₃ trigonal pyramid]. O has 4 Sb (2 at 1.99 and 2 at 2.77 Å, the nearest two 133° apart). The shortest Sb–Sb distance is 3.65 Å.", "The strongest bonds, judged by their lengths, form separate Sb₄O₆ groups, and the shortest contact between those is Sb–O at 2.77 Å.", "Formation energy: −1.533 eV per atom, from rhombohedral Sb (space group R-3m) and O₂ molecules.", "Magnetism: no moments survive from a start with parallel spins.", "Band gap (LDA): 2.76 eV, indirect, from a point near k = (0.62, 0.62, 0) to Γ. The least direct gap is 3.04 eV, at a point near k = (0.11, 0, 0). Here k is in the reciprocal axes of the conventional cell."]}, "run_times": {"this_calculation": ["LDA single point (20 atoms, 3×3×3 k-mesh, spin-polarised): 7 s on 4 vCPUs (AMD EPYC).", "LDA relaxation, 2 runs (20 atoms): 5 s (5×5×5 k-mesh, 2 steps) and 7 s (3×3×3 k-mesh, 7 steps) on 4 vCPUs (AMD EPYC).", "LDA single point with band energies, 2 runs (20 atoms, 3×3×3 k-mesh): 5 s (bands at 13 k-points) and 6 s (bands at 21 k-points) on 4 vCPUs (AMD EPYC).", "Together these used 2.0 vCPU-minutes."]}}